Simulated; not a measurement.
{"formula": "K2NaMnCl6", "space_group": "I4/m", "property": "magnetic ground state among collinear orders", "method": {"name": "r²SCAN+U+rVV10 (U = 1.7 eV on Mn)", "program": "dft", "known_error": "On oxides and halides with a U in our tests, it told rightly whether a magnet has a net moment or is an antiferromagnet in 158 of 184, missed measured ordered moments by 0.3 μB on average, and gave an order to 10 of 11 that really have none. Its competing phases and elements may have used any of our builds. Put on one zero, their energies agreed within 0.13 meV per atom in nine of ten, but about one magnetic run in fifty ended in another state."}, "notes": ["The moments are spins alone, and a site's is that within a sphere whose radius is about 0.4 of its atom's shortest bond.", "A label such as Cl1 counts that element's sites, in the structure's order.", "In our tests on five chlorides and bromides, the gap in r²SCAN with a U was up to 1.5 eV too narrow."], "caution": "Some of these results are doubtful; see the notes after them.", "structure": {"cell": {"a": 6.835, "c": 10.634}, "sites": [["K", "4d", 0, 0.5, 0.25], ["Na", "2a", 0, 0, 0], ["Mn", "2b", 0, 0, 0.5], ["Cl", "4e", 0, 0, 0.2548], ["Cl", "8h", 0.2062, 0.3348, 0]], "relaxed_in": "r²SCAN+U+rVV10 (U = 1.7 eV on Mn)", "starting_structure": "a calculated one from the Open Quantum Materials Database"}, "values": {"magnetic_order": "ferromagnetic", "kind_of_order_is_decided_in_this_method": true, "net_moment_μB_per_formula_unit": 4.0, "magnetisation_T": 0.19, "site_moments_μB": {"Mn": 3.76, "Cl1": 0.04, "Cl2": -0.04}, "list_of_orders": [{"order": "parallel spins", "energy_meV_per_magnetic_atom": 0}, {"order": "spins opposed in half of the Mn–Mn pairs at 6.83 Å and half at 7.19 Å", "energy_meV_per_magnetic_atom": 3.2}, {"order": "spins opposed in 1/4 of the Mn–Mn pairs at 6.83 Å and 3/4 at 7.19 Å", "energy_meV_per_magnetic_atom": 3.5}, {"order": "spins opposed in none of the Mn–Mn pairs at 6.83 Å and all at 7.19 Å", "energy_meV_per_magnetic_atom": 3.8}, {"order": "spins opposed in all of the Mn–Mn pairs at 6.83 Å and half at 7.19 Å", "energy_meV_per_magnetic_atom": 4.6}]}, "ground_state": {"method": "r²SCAN+U+rVV10", "program": "dft", "energy_above_hull_meV_per_atom": 18}, "notes_on_the_results": {"notes": ["By their coarse meshes of k-points, the list's energies can be several meV off.", "This is the lowest state found from five collinear starts. The list's distances and energies, per Mn, are from rougher runs with fewer k-points, on the structure relaxed from parallel spins. With the full k-points, and relaxed only where that promised a gain, the best other state lies 3.2 meV per Mn higher.", "The electrons with a U may settle in several states, and this is the lowest that a search found in this cell."]}}